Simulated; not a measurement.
{"formula": "Zr4N3S", "space_group": "P6_3/mmc", "property": "Bader charges", "method": {"name": "r²SCAN, with Bader's analysis of the density", "program": "our DFT code", "known_error": "In our tests on over 100 crystals, our DFT code's and VASP's mean charges of an element differed by 0.01 e in the median, and by about 0.3 e at most, in perchlorates, where our DFT code's match a calculation with all the electrons."}, "notes": ["Sites are numbered by element in the order of the structure's list, and are given only where an element's atoms differ by 0.05 e or more.", "A Bader charge is not an oxidation state: in a salt it's usually smaller, and in an alloy it also counts how the atoms share the space.", "Our own script averages the atoms' charges, and gives any maximum of the density on a bond between two like atoms of a non-metal or metalloid to those atoms.", "Electrons between the atoms, as in an electride, count as an atom's unless the density has a maximum there."], "values": {"mean_charges_e": {"Zr": 1.85, "N": -1.98, "S": -1.47}, "charges_of_unlike_sites_e": {"Zr1": 1.7, "Zr2": 2.0}, "mean_basin_volumes_Å3": {"Zr": 12.2, "N": 12.8, "S": 20.2}}, "structure": {"cell": {"a": 3.309, "c": 22.656}, "sites": [["Zr", "4e", 0, 0, 0.1693], ["Zr", "4f", "1/3", "2/3", 0.0595], ["N", "2a", 0, 0, 0], ["N", "4f", "1/3", "2/3", 0.6133], ["S", "2c", "1/3", "2/3", 0.25]], "relaxed_in": "r²SCAN", "starting_structure": "a calculated one from the Open Quantum Materials Database"}, "ground_state": {"method": "r²SCAN", "program": "our DFT code", "energy_above_hull_meV_per_atom": 63, "magnetic_order": "none"}, "run_times": {"this_property": ["Our DFT code, r²SCAN single point with Bader charges (16 atoms, 675 k-points): 31 s on 4 vCPUs (AMD EPYC)."]}}